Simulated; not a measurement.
{"formula": "YAgW2O8", "space_group": "C2/m", "property": "lattice thermal conductivity", "of": {"temperature_K": 600}, "method": {"name": "the phonons' Boltzmann equation with three-phonon, four-phonon and isotope scattering, and wave-like tunnelling between branches, on forces from r²SCAN", "program": "The DFT code, phono3py 4.13 and FourPhonon 1.3, with our own scripts for the force constants", "known_error": "In our test of r²SCAN near 300 K on 7 crystals with such strongly damped phonons, it was typically a factor of 1.4 from the measured value, and mostly too low."}, "notes": ["The crystal is taken as perfectly ordered, and any mixing of its elements on one kind of site, as in a solid solution, would usually lower the conductivity, and greatly if their masses differ widely.", "The conductivity is a mean over directions, for the perfect lattice as it is at 0 K, whether or not that survives to this temperature.", "The force constants were fitted to the forces in 70 randomly displaced supercells, with Born charges found by perturbation theory with r²SCAN.", "The strongest bonds set the cubic forces' share, which says little of a loosely held atom.", "The carriers' medians are weighted by the heat that each mode carries, and that of the free path needn't be the product of the other two. These medians follow whichever modes still carry the heat, so more scattering can raise them.", "Branches are counted from the lowest at each wavevector.", "The phonons' mesh has 250 wavevectors, and a listed mode's share of the heat is that of all its equivalent wavevectors together. The modes nearest Γ also stand for the longer waves that the mesh misses, so their shares, and those of the lowest frequencies, depend on the mesh. The four-phonon rates are sampled at random, so the lifetime and share of a mode that is scattered mostly that way can be far off.", "Tunnelling between branches is in the conductivity, and is left out of the shares of the heat and of the medians.", "The grains' walls are taken to scatter every phonon. The values by axis within one grain have the bulk crystal's tunnelling.", "Wavevectors q are in the reciprocal axes of the conventional cell.", "The values leave out spin–orbit coupling.", "The remaining notes are on the crystal's structure and ground state.", "r²SCAN puts Cu's and Ag's filled d levels too high, so such a compound's gap is typically 0.8 to 1.5 eV too narrow, and can close."], "caution": "Some of these results are doubtful; see the notes after them.", "values": {"conductivity_W_per_m_K": 0.96, "conductivity_by_axis_W_per_m_K": {"a": 0.92, "b": 0.92, "c": 1.0}, "principal_conductivities_W_per_m_K": [0.91, 0.92, 1.1], "isotopically_pure_conductivity_W_per_m_K": 0.96, "conductivity_in_100_nm_grains_W_per_m_K": 0.94, "conductivity_by_axis_within_one_100_nm_grain_W_per_m_K": {"a": 0.89, "b": 0.89, "c": 0.99}, "frequency_below_which_heat_is_carried_in_100_nm_grains_cm-1": {"50%": 100, "90%": 720}, "percent_of_heat_by_the_lowest_three_branches_in_100_nm_grains": 24, "lattice_thermal_diffusivity_mm2_per_s": 0.32, "isochoric_heat_capacity_MJ_per_m3_K": 2.99, "heat_carriers": {"median_free_path_nm": 1.1, "median_speed_km_per_s": 1.6, "median_lifetime_ps": 0.83, "percent_of_heat_capacity_that_carries_half_the_heat": 3.4}, "frequency_below_which_heat_is_carried_cm-1": {"50%": 88, "90%": 705}, "percent_of_heat_by_frequency_cm-1": {"0 to 100": 53, "100 to 200": 12, "200 to 300": 9, "300 to 400": 6, "400 to 500": 4, "500 to 600": 1, "600 to 700": 4, "700 to 800": 4, "800 to 900": 4, "over 900": 2}, "percent_of_heat_by_branch": {"1": 9, "2": 10, "3": 8, "4": 6, "5": 10, "6": 1, "7 to 72": 56}, "modes_that_carry_the_most_heat": [{"branch": 2, "at": "q = (0, 1/5, 0)", "equivalent_wavevectors": 2, "frequency_cm-1": 15, "speed_km_per_s": 2.5, "lifetime_ps": 22, "percent_of_heat": 4.1}, {"branch": 5, "at": "q = (1/5, 0, −1/5)", "equivalent_wavevectors": 2, "frequency_cm-1": 43, "speed_km_per_s": 4.1, "lifetime_ps": 4.3, "percent_of_heat": 3.9}, {"branch": 1, "at": "q = (1/5, 0, 0)", "equivalent_wavevectors": 2, "frequency_cm-1": 19, "speed_km_per_s": 2.2, "lifetime_ps": 11, "percent_of_heat": 2.5}, {"branch": 2, "at": "q = (0, 0, 1/5)", "equivalent_wavevectors": 2, "frequency_cm-1": 29, "speed_km_per_s": 2.3, "lifetime_ps": 8.2, "percent_of_heat": 2.0}, {"branch": 5, "at": "q = (0, 0, 1/5)", "equivalent_wavevectors": 2, "frequency_cm-1": 55, "speed_km_per_s": 4.1, "lifetime_ps": 2.4, "percent_of_heat": 1.9}, {"branch": 1, "at": "q = (0, 1/5, 0)", "equivalent_wavevectors": 2, "frequency_cm-1": 12, "speed_km_per_s": 1.9, "lifetime_ps": 16, "percent_of_heat": 1.8}, {"branch": 2, "at": "q = (1/5, 0, −1/5)", "equivalent_wavevectors": 2, "frequency_cm-1": 22, "speed_km_per_s": 2.2, "lifetime_ps": 6.9, "percent_of_heat": 1.8}, {"branch": 1, "at": "q = (1/5, 1/5, 0)", "equivalent_wavevectors": 4, "frequency_cm-1": 23, "speed_km_per_s": 2.1, "lifetime_ps": 5.2, "percent_of_heat": 1.7}], "heat_capacity_weighted_anharmonic_linewidth_percent_of_frequency": 7.6, "cubic_forces_at_classical_thermal_displacements_percent_of_harmonic": 20, "four_phonon_percent_of_heat_carrying_phonons_scattering": 19, "tunnelling_percent_of_conductivity": 54}, "structure": {"cell": {"a": 9.884, "b": 10.733, "c": 7.217, "beta": 127.24}, "sites": [["Ag", "4i", 0.1841, 0, 0.5166], ["Y", "4g", 0, 0.1941, 0], ["W", "4h", 0, 0.3334, 0.5], ["W", "4i", 0.2933, 0, 0.0301], ["O", "4i", 0.0596, 0, 0.8672], ["O", "4i", 0.4782, 0, 0.662], ["O", "8j", 0.0485, 0.2337, 0.3524], ["O", "8j", 0.1713, 0.3705, 0.0891], ["O", "8j", 0.2254, 0.3754, 0.7538]], "relaxed_in": "r²SCAN", "starting_structure": "a calculated one from the Materials Cloud three-dimensional crystals database, as copied in the data set Massive Atomic Diversity"}, "ground_state": {"method": "r²SCAN", "program": "dft", "energy_above_hull_meV_per_atom": 0, "magnetic_order": "none"}, "notes_on_the_results": {"notes": ["The direction of the lowest principal value lies 6° from a.", "The conductivity would be 21% higher without four-phonon scattering, and unchanged in the relaxation-time approximation.", "Our own correction for the longest sound waves, which phono3py's mesh samples poorly, gives 5% of the conductivity.", "Tunnelling isn't calculated again for the mean values without four-phonon scattering, with one isotope of each element and in grains, but is held at 0.52 W/(m K).", "By the fitted force constants, the lowest optical mode at Γ is 30 cm⁻¹, moving the atoms mostly along b, with 97% of its kinetic energy on Ag; and the lowest mode of the waves that double the cell, at q = (0, 0, 1/2), is 26 cm⁻¹, moving the atoms mostly along b, with 82% of its kinetic energy on Ag and 12% on W. Under 40 cm⁻¹ the fit can be off by tens of cm⁻¹, and can hide a weak instability.", "At 600 K its phonons are strongly damped. Heat then also shifts their frequencies, which is left out, and can change the value by a third or more.", "A separate calculation of its harmonic spectrum, by frozen waves, found no imaginary mode at its own wavevectors.", "The remaining notes are on the crystal's structure and ground state.", "Learned potentials relaxed some other structures of this formula and put them higher, and DFT didn't calculate them, so one may still be lower."]}, "run_times": {"this_property": ["Drawing of randomly displaced supercells: 2 s on 4 vCPUs (AMD EPYC).", "r²SCAN single point, 70 runs: from 9 s (72 atoms, 4 k-points) to 44 s (120 atoms, 2×2×2 k-mesh) on 16 vCPUs, summing to 21 min.", "r²SCAN single point, 4 runs (96 atoms, 2 k-points): 22 to 23 s each on 4 vCPUs (AMD EPYC), summing to 91 s.", "r²SCAN DFPT permittivity and Born charges with their ground state (24 atoms, 36 k-points, further k-points of its own for the field's response): 31 s on 16 vCPUs (AMD EPYC).", "phono3py and FourPhonon, phonon Boltzmann transport with three-phonon scattering and randomly sampled four-phonon processes, after a fit of force constants to given forces (24 atoms, 250 three-phonon q-points): 6.3 min on 16 vCPUs (Intel Xeon).", "Together these used 7.5 vCPU-hours."]}}